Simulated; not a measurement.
{"formula": "RbNpSeS", "space_group": "R3m", "property": "magnetic ordering temperature, exchange couplings and magnons", "method": {"name": "r²SCAN linear response, with a classical Monte Carlo", "program": "The DFT code and UppASD 6.0.2", "known_error": "Our tests had too few crystals with such spins to give its error."}, "notes": ["These values belong to the calculated collinear order, which may well not be the real one, and another order would have others.", "The spins are turned slightly, with all the electrons free to relax, and the energy is mapped on E = −Σ J e·e over pairs of unit vectors, so a positive J favours parallel spins.", "The response is on a k-mesh of 60 points, with 172 empty bands and a smearing of 0.05 eV.", "The Curie–Weiss temperature is much rougher than an ordering temperature, and can have the wrong sign where couplings compete.", "With the same couplings, quantum spins S would have mean-field and Curie–Weiss temperatures (S + 1)/S times as large as these classical ones.", "The remaining notes are on the crystal's structure and ground state.", "A partly filled 5f shell has several states in r²SCAN, and a calculation can end in one that is up to 0.1 eV per atom above the lowest, with another gap and another ranking of the magnetic orders.", "The ground state's moments on neptunium are the spins alone, without the orbital moments that spin–orbit coupling brings. The real moments on neptunium, and their order, may be quite different, or they may vanish.", "r²SCAN puts the filled 5f levels of neptunium too high and the empty ones too low, so the real gap may be much wider than r²SCAN's.", "The ground state's two gaps alone don't show whether spin–orbit coupling has inverted the bands.", "With spin–orbit coupling a gap in r²SCAN+rVV10 is usually too narrow, unless the bands are inverted, so it needn't be nearer the real one than the gap without.", "r²SCAN+rVV10 can choose the wrong magnetic order, or give one to a crystal that really has none."], "caution": "Some of these results are doubtful; see the notes after them.", "values": {"curie_temperature_K": null}, "structure": {"cell": {"a": 4.221, "c": 23.664}, "sites": [["Rb", "3a", 0, 0, 0], ["Np", "3a", 0, 0, 0.1741], ["Se", "3a", 0, 0, 0.7702], ["S", "3a", 0, 0, 0.5696]], "relaxed_in": "r²SCAN+rVV10", "starting_structure": "a calculated one from the Alexandria database"}, "ground_state": {"method": "r²SCAN+rVV10", "program": "dft", "energy_above_hull_meV_per_atom": 21, "magnetic_order": "ferromagnetic", "kind_of_order_is_decided_in_this_method": false}, "notes_on_the_results": {"notes": ["Because of the f moments of Np, none of the figures below is given as a value.", "In this calculation it is an insulator. Its spins are Np 4.00 μB, with what they induce around them. Spin–orbit coupling is left out, and the functional describes the f moments of Np badly, so what follows may be far from the truth.", "The chief couplings in meV, each with the first atom's number of such neighbours: Np–Np +4.41 (6 at 4.22 Å), −0.04 (2 at 7.31 Å), +0.02 (4 at 7.31 Å), +0.08 (4 at 8.44 Å), −0.02 (2 at 8.44 Å).", "All of one atom's couplings add up to: Np +26.8 meV. The model fades them out between 7 and 14 Å, and each sum is of the faded ones, though the chief couplings are given whole. Pairs that the crystal's symmetry relates have different couplings in this order, which no Heisenberg model on a rigid lattice would give. The couplings are therefore averaged for all but the magnons, and then add up to: Np +26.8 meV.", "In the model this order is stable against every small turn, so no spiral, canting or other order lies lower.", "In a classical Monte Carlo (UppASD) it orders at 52 K, against 104 K in mean field. In one direction its order has next to no stiffness, since its layers or chains are hardly coupled or since couplings cancel, and a lone layer or chain of such spins never quite orders. So the Monte Carlo's figure is only an estimate: the temperature at which the order spreads across the finite sample that was simulated, or across one of its layers. Whether and where the real crystal orders would depend on its anisotropy and on quantum fluctuations, which are left out. The Curie–Weiss temperature is +104 K for these classical spins.", "Magnons, by UppASD's linear spin-wave theory without anisotropy: their band is 20 meV wide, and the stiffness D of ħω = Dq² is 16 meV Å², the geometric mean of three principal values that run from 1.1 to 63. That is an exchange stiffness A of 0.21 pJ/m.", "In our tests this response put near neighbours' couplings up to about 4 meV too far in favour of the order that it started from. With couplings as weak as these, that can decide whether the order is stable, and raise its temperature and its magnons' energies and speeds.", "The remaining notes are on the crystal's structure and ground state.", "The magnetic order is undecided, since an order that lay near or below parallel spins in rougher runs has no final run on this structure.", "The gap depends on the magnetic order: on the k-points of the final runs in r²SCAN+rVV10, an order with opposed spins at +17.2 meV per Np has a gap about 0.5 eV wider than the given order's."]}, "run_times": {"this_property": ["r²SCAN single point (16 atoms, 36 k-points, spin-polarised, light settings): 2.1 min on 16 vCPUs (Intel Xeon).", "r²SCAN single point with exchange couplings (16 atoms, 60 k-points, spin-polarised): 24 min on 16 vCPUs (Intel Xeon).", "UppASD, classical Heisenberg Monte Carlo temperature scan with the model's ground state and spin waves (4 spins and 180 couplings per cell, supercells of some thousands of spins): 47 s on 16 vCPUs (AMD EPYC).", "Together these used 7.2 vCPU-hours."]}}